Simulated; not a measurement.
{"formula": "KNa2Ag3Cl6", "space_group": "C2/m", "property": "electric field gradients and quadrupole couplings", "method": {"name": "r²SCAN+rVV10", "program": "dft", "known_error": "In our tests on 74 crystals, 83 quadrupole couplings of various elements lay typically 10% from the measured ones, and within 25% four times in five, though small ones can be far off."}, "notes": ["The gradients are for atoms at rest. Vzz is the tensor's principal value of largest size. A coupling is the size of eQVzz/h, for the isotope's tabulated quadrupole moment Q (Stone, IAEA, INDC(NDS)-0833, 2021). A site's number counts its element's sites in the structure's order.", "The remaining notes are on the crystal's structure and ground state.", "r²SCAN+rVV10 puts Cu's and Ag's filled d levels too high, so such a compound's gap is typically 1 to 2 eV too narrow, and can close."], "caution": "Some of these results are doubtful; see the notes after them.", "values": {"sites": {"K": {"Vzz_1e21_V_per_m2": 0.58, "asymmetry": 0.69, "isotope": "39K", "quadrupole_coupling_size_MHz": 0.839, "highest_NQR_line_MHz": 0.452}, "Na": {"Vzz_1e21_V_per_m2": 0.095, "asymmetry": 0.44, "isotope": "23Na", "quadrupole_coupling_size_MHz": 0.239, "highest_NQR_line_MHz": 0.123}, "Ag1": {"Vzz_1e21_V_per_m2": -2.33, "asymmetry": 0.87}, "Ag2": {"Vzz_1e21_V_per_m2": -2.93, "asymmetry": 0.29}, "Cl1": {"Vzz_1e21_V_per_m2": -0.47, "asymmetry": 0.27, "Vzz_axis": "at 19° to its shortest bond (to Na)", "isotope": "35Cl", "quadrupole_coupling_size_MHz": 0.92, "highest_NQR_line_MHz": 0.466}, "Cl2": {"Vzz_1e21_V_per_m2": -1.21, "asymmetry": 0.58, "Vzz_axis": "at 50° to its shortest bond (to Ag)", "isotope": "35Cl", "quadrupole_coupling_size_MHz": 2.38, "highest_NQR_line_MHz": 1.26}, "Cl3": {"Vzz_1e21_V_per_m2": -2.22, "asymmetry": 0.91, "Vzz_axis": "at 50° to its shortest bond (to Ag)", "isotope": "35Cl", "quadrupole_coupling_size_MHz": 4.39, "highest_NQR_line_MHz": 2.48}}}, "structure": {"cell": {"a": 17.179, "b": 4.028, "c": 7.961, "beta": 101.62}, "sites": [["K", "2a", 0, 0, 0], ["Na", "4i", 0.3309, 0, 0.6605], ["Ag", "2c", 0, 0, 0.5], ["Ag", "4i", 0.3361, 0, 0.1686], ["Cl", "4i", 0.1665, 0, 0.5842], ["Cl", "4i", 0.1761, 0, 0.0902], ["Cl", "4i", 0.4984, 0, 0.2721]], "relaxed_in": "r²SCAN+rVV10", "starting_structure": "a calculated one from the Alexandria database"}, "ground_state": {"method": "r²SCAN+rVV10", "program": "dft", "energy_above_hull_meV_per_atom": 30, "magnetic_order": "none"}, "notes_on_the_results": {"notes": ["By Löwdin's projections, Cl1's p orbital along the axis of Vzz holds 1.90 electrons, and the two across it 1.90 each on average; Cl2's p orbital along the axis of Vzz holds 1.91 electrons, and the two across it 1.89 each on average; Cl3's p orbital along the axis of Vzz holds 1.91 electrons, and the two across it 1.89 each on average. These counts move charge from anions to cations, so they compare only between sites with like neighbours, and to about 0.03 electron. In our tests an imbalance of under 0.2 electron followed the gradient poorly.", "Where the asymmetry is near 1, Vzz's sign and axis say little."]}, "run_times": {"this_property": ["r²SCAN+rVV10 single point with electric field gradients (12 atoms, 162 k-points): 18 s on 16 vCPUs (Intel Xeon).", "r²SCAN+rVV10 single point (12 atoms, 162 k-points): 15 s on 16 vCPUs (Intel Xeon).", "Together these used 8.8 vCPU-minutes."]}}